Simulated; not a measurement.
{"formula": "YZr2Co9", "space_group": "R3m", "property": "relaxed structure and formation energy", "method": {"name": "r²SCAN", "program": "dft", "known_error": "On magnetic metals in our tests, it missed measured formation enthalpies by 0.08 eV per atom and volumes by 2% on average. Its competing phases and elements may have used any of our builds. Put on one zero, their energies agreed within 0.13 meV per atom in nine of ten, but about one magnetic run in fifty ended in another state."}, "notes": ["A learned potential took the relaxation's first steps, and DFT finished it. No distortion of lower symmetry was looked for, except any that an order of spins or orbitals brings, so the crystal may be unstable against one.", "The hull is built from a list of measured and predicted phases of these elements, in the same method. Most of those were relaxed by a learned potential and then loosely by DFT, which in a few left the potential's cell as it was.", "In our tests the cohesive energies of 22 transition metals missed by 0.4 eV per atom on average, and a compound carries its elements' errors in proportion.", "The states at the Fermi level are averaged over about 0.1 eV.", "A label such as Zr1 counts that element's sites, in the structure's order.", "The formation energy is relative to hcp Y (ferromagnetic in r²SCAN, unlike the real metal; the moments lower that metal by about 40 meV per Y atom), ω-Zr (lower in r²SCAN than its usual form) and ferromagnetic fcc Co (lower in r²SCAN than its usual form).", "The relaxed crystal is itself among the listed phases, one from the Materials Project.", "r²SCAN puts the magnetic metals Cr, Fe and Co too low in energy beside many of their compounds, so one that has been made can seem unstable, most of all where that element is among its competing phases. In our tests, the formation energies of CoSb, Co₂P, Zr₂Co, HfCo₂, FeGe, FeSi and Cr₃Si lay about 0.1 to 0.2 eV per atom above measured ones, but those of Pt's alloys with Cr or Fe (CrPt₃, FePt, FePt₃ and Fe₃Pt) lay about as far below.", "r²SCAN can give a metal moments that are too large, or that the real one lacks, and can choose the wrong order."], "caution": "Some of these results are doubtful; see the notes after them.", "structure": {"cell": {"a": 4.867, "c": 24.101}, "sites": [["Y", "3a", 0, 0, 0], ["Zr", "3a", 0, 0, 0.1419], ["Zr", "3a", 0, 0, 0.2795], ["Co", "3a", 0, 0, 0.4719], ["Co", "3a", 0, 0, 0.6417], ["Co", "3a", 0, 0, 0.8113], ["Co", "9b", 0.1635, 0.8365, 0.5568], ["Co", "9b", 0.1692, 0.8308, 0.3936]], "relaxed_in": "r²SCAN", "before_relaxation": {"source": "a calculated one from the Materials Project", "space_group": "R3m", "cell": {"a": 4.848, "c": 23.996}, "sites": [["Y", "3a", 0, 0, 0], ["Zr", "3a", 0, 0, 0.1398], ["Zr", "3a", 0, 0, 0.2766], ["Co", "3a", 0, 0, 0.4732], ["Co", "3a", 0, 0, 0.6393], ["Co", "3a", 0, 0, 0.8063], ["Co", "9b", 0.1657, 0.8343, 0.5541], ["Co", "9b", 0.167, 0.833, 0.3923]]}}, "values": {"formation_energy_eV_per_atom": -0.109, "energy_above_hull_meV_per_atom": 79, "cohesive_energy_eV_per_atom": 4.95, "band_gap_eV": 0.0, "states_at_fermi_level_per_eV_per_atom": 1.08, "unenhanced_sommerfeld_coefficient_mJ_per_K2_per_mol_of_atoms": 2.55, "density_g_per_cm3": 8.08, "volume_Å3_per_atom": 13.74, "magnetic_order": "ferromagnetic", "kind_of_order_is_decided_in_this_method": true, "net_moment_μB_per_formula_unit": 11.35, "dimensions_of_bonding": 3, "is_polar": true, "nearest_neighbours_Å": {"Co–Co": 2.37, "Zr–Co": 2.78, "Y–Co": 2.83}, "neighbours": {"Y": "12 Co (6 at 2.83, 3 at 2.87 and 3 at 3.01 Å) and 4 Zr (3 at 3.10 and 1 at 3.42 Å)", "Zr1": "18 Co (6 at 2.81 and 12 at 3.13 Å), 1 Zr at 3.32 Å and 1 Y at 3.42 Å", "Zr2": "12 Co (6 at 2.78, 3 at 2.89 and 3 at 3.10 Å), 3 Y at 3.10 Å and 1 Zr at 3.32 Å", "Co1 and Co3": "9 Co (6 at 2.37 to 2.47 and 3 at 2.81 Å) and 3 Zr at 2.81 Å", "Co2": "6 Co (3 at 2.47 and 3 at 2.48 Å), 3 Y at 2.87 Å and 3 Zr at 2.89 Å [icosahedron]", "Co4": "7 Co at 2.38 to 2.48 Å, 4 Zr (2 at 2.78 and 2 at 3.13 Å) and 1 Y at 3.01 Å [icosahedron]", "Co5": "7 Co at 2.37 to 2.48 Å, 2 Y at 2.83 Å and 3 Zr (1 at 3.10 and 2 at 3.13 Å) [icosahedron]"}, "lowest_mixture_of_other_formulas": [{"formula": "Zr6Co23", "space_group": "Fm-3m", "share_of_atoms": 0.616, "formation_energy_eV_per_atom": -0.195, "structure_is_from": "the Materials Project"}, {"formula": "Y3Co8", "space_group": "Im-3m", "share_of_atoms": 0.306, "formation_energy_eV_per_atom": -0.14, "structure_is_by_analogy": true}, {"formula": "ZrCo", "space_group": "Pm-3m", "share_of_atoms": 0.078, "formation_energy_eV_per_atom": -0.318, "structure_is_from": "the Materials Project"}], "energy_above_that_mixture_meV_per_atom": 79}, "notes_on_the_results": {"notes": ["Another structure of this formula, one from Alexandria in space group R-3m, lies 44 meV per atom below the crystal. That structure has a formation energy of −0.153 eV per atom and 13.8 Å³ per atom, and is listed with 12 atoms in its primitive cell. On its own mesh of k-points, that structure's gap is zero in r²SCAN."]}, "run_times": {"relaxation_and_ground_state": ["The learned potential PET-OMat, first guess at the structure, which DFT may not use (12 atoms): 12 s on 4 vCPUs (AMD EPYC).", "r²SCAN single point, 2 runs (12 atoms, spin-polarised): 58 s (256 k-points, light settings) and 2.6 min (64 k-points) on 4 vCPUs (AMD EPYC).", "r²SCAN relaxation, 2 runs (spin-polarised): 28 s (12 atoms, 256 k-points, 10 steps) and 81 s (24 atoms, 128 k-points, 8 steps) on 16 vCPUs (AMD EPYC).", "r²SCAN relaxation, 3 runs (spin-polarised): from 54 s (12 atoms, 256 k-points, 6 steps) to 3.6 min (24 atoms, 128 k-points, 10 steps) on 4 vCPUs (AMD EPYC 9R45), summing to 5.6 min.", "r²SCAN relaxation (24 atoms, 128 k-points, spin-polarised, 7 steps): 6 s on one H100 GPU.", "r²SCAN single point, 33 runs: from 17 s (12 atoms, 256 k-points, light settings) to 4.3 min (24 atoms, 289 k-points, spin-polarised) on 4 vCPUs, summing to 42 min.", "r²SCAN single point, 7 runs (spin-polarised): from 17 s to 89 s (both of those: 24 atoms, 128 k-points, light settings) on 16 vCPUs, summing to 4.0 min.", "r²SCAN single point with band energies (12 atoms, 578 k-points, bands at 154 k-points, spin-polarised): 30 s on 16 vCPUs (AMD EPYC).", "Together these used 5.1 vCPU-hours and 6 s of an H100."]}}